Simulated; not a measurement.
{"formula": "C15H13NO2", "space_group": "P-1", "property": "refractive index and optical absorption", "method": {"name": "r²SCAN+rVV10 by independent particles, moved to HSE06's gap, without excitons, local fields, phonons or spin–orbit coupling", "program": "dft", "known_error": "In our tests on three crystals of molecules or rare-gas atoms the refractive index was 6 to 9% too high, partly because their relaxed cells are denser than the measured ones."}, "notes": ["Local fields, which are strong in a molecule or a molecular ion, would lower the index most along its bonds, and can halve the birefringence, though they hardly changed a carbonate's.", "The onsets rest on HSE06's gap, which is too narrow in such crystals, and leave out excitons, which lower a real edge and so take back much of that error, or reverse it. In our two tests, that gap lay 0.3 and 0.4 eV above the measured edge of absorption.", "Coordinates of k are in the reciprocal axes of the conventional cell."], "caution": "The crystal's structure or ground state is in some doubt; see the notes after the results.", "values": {"refractive_index_at_long_wavelengths": 2.09, "electronic_permittivity": 4.35, "refractive_index_at_589_nm": 2.6, "refractive_index_at_589_nm_by_polarisation": {"at 18° from a": 1.64, "at 38° from b": 2.01, "at 53° from b": 3.68}, "birefringence_at_long_wavelengths": 1.068, "birefringence_at_589_nm": 2.045, "abbe_number": null, "onset_of_direct_absorption_at_1_per_μm_eV": 2.29, "onset_above_band_gap_eV": 0.07, "onset_of_direct_absorption_at_10_per_μm_eV": 2.48, "direct_absorption_at_589_nm_per_μm": 0, "efficiency_of_an_ideal_solar_cell_0.5_μm_thick_by_direct_absorption_percent": 14.4}, "structure": {"cell": {"a": 6.922, "b": 7.393, "c": 12.025, "alpha": 98.32, "beta": 99.36, "gamma": 110.57}, "sites": [["C", "2i", 0.0086, 0.1884, 0.2042], ["C", "2i", 0.0008, 0.9812, 0.7561], ["C", "2i", 0.076, 0.0274, 0.36], ["C", "2i", 0.0914, 0.3679, 0.2829], ["C", "2i", 0.1613, 0.2075, 0.437], ["C", "2i", 0.1694, 0.3823, 0.4008], ["C", "2i", 0.2543, 0.5742, 0.4791], ["C", "2i", 0.316, 0.6494, 0.0691], ["C", "2i", 0.3288, 0.6093, 0.5943], ["C", "2i", 0.4091, 0.8407, 0.157], ["C", "2i", 0.4162, 0.7986, 0.6753], ["C", "2i", 0.4148, 0.0178, 0.1272], ["C", "2i", 0.4247, 0.9772, 0.6449], ["C", "2i", 0.4913, 0.8473, 0.2727], ["C", "2i", 0.4979, 0.8055, 0.7911], ["H", "2i", 0.0481, 0.822, 0.8867], ["H", "2i", 0.0931, 0.5004, 0.2538], ["H", "2i", 0.0678, 0.8924, 0.3873], ["H", "2i", 0.1544, 0.5625, 0.0746], ["H", "2i", 0.2238, 0.2136, 0.5267], ["H", "2i", 0.2553, 0.6968, 0.4388], ["H", "2i", 0.3076, 0.673, -0.0187], ["H", "2i", 0.3249, 0.4852, 0.634], ["H", "2i", 0.3498, 0.0177, 0.0388], ["H", "2i", 0.3626, 0.9778, 0.5562], ["H", "2i", 0.4075, 0.5572, 0.0819], ["H", "2i", 0.4925, 0.6691, 0.8166], ["H", "2i", 0.4898, 0.7112, 0.2973], ["O", "2i", 0.1238, 0.3217, 0.796], ["O", "2i", 0.1421, 0.1767, 0.9396], ["N", "2i", 0.0942, 0.1715, 0.8358]], "relaxed_in": "r²SCAN+rVV10", "starting_structure": "a measured one from the Crystallography Open Database"}, "ground_state": {"method": "r²SCAN+rVV10", "program": "dft", "energy_above_hull_meV_per_atom": 277, "magnetic_order": "none"}, "notes_on_the_results": {"notes": ["Every transition is moved up by 0.61 eV, which makes the least direct gap 2.26 eV, as in HSE06. The band gap in HSE06 is 2.22 eV, and without phonons nothing is absorbed between the two.", "The transition across r²SCAN+rVV10's least direct gap, at the zone-boundary point k = (0, 0.5, 0), is forbidden or nearly so: its Kane energy 2|p|²/m is under 0.01 eV. The first transition at that point whose mean Kane energy is 1 eV or more lies 0.25 eV higher.", "Some polarisation reaches 1 per μm at 2.27 eV, and each has done so by 3.61 eV. But they don't all reach it at once until 3.87 eV.", "Up to 9 eV, the mean ε₂, smoothed by 0.1 eV, has peaks of 13 at 2.6 eV, 3.3 at 3.7 eV, 3.3 at 4.9 eV and 3.4 at 6.4 eV.", "The mean index rises by 1.7801 from 656 to 486 nm, for an Abbe number of 0.9, which doesn't count, since the crystal absorbs at or near those wavelengths.", "Sunlight (AM1.5G) offers 10.3 mA/cm² above the band gap of 2.22 eV, of which a film 500 nm thick on a mirror, with no reflection at its front, absorbs 8.2. With only the radiative loss of a perfect absorber with that gap, a film's efficiency would be 14.4%.", "The remaining notes are on the crystal's structure and ground state.", "Its volume ends 8% smaller than in the measured structure from which it began. The calculation leaves out thermal and zero-point expansion.", "In our tests on crystals of molecules, so narrow a gap in r²SCAN+rVV10 was typically 25 to 40% narrower than HSE06's, which may itself be too narrow."]}, "run_times": {"this_property": ["HSE06 single point with band energies (62 atoms, 18 k-points, bands at 6 k-points): 32 s on 32 vCPUs (Intel Xeon).", "r²SCAN+rVV10 single point with independent-particle optics (62 atoms, 40 k-points, 231 bands, k·p interpolation between the k-points): 34 s on 16 vCPUs (AMD EPYC).", "r²SCAN+rVV10 single point with independent-particle optics (62 atoms, 40 k-points, 1 k-point for the optics, 79 empty bands): 26 s on 16 vCPUs (AMD EPYC).", "Together these used 33 vCPU-minutes."]}}